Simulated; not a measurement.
{"material": "amorphous SiO₂/largely crystalline HfO₂ with an oxide layer of 75% Dy and 25% Sc", "family": "dipole layers between amorphous silica and largely crystalline hafnia", "design": {"dopant": "Sc", "codopant": "Dy", "share": 75}, "added_cations_1e14_per_cm2": {"Dy": 5.44, "Sc": 1.81}, "method": "Learned potentials made this structure. NEP89 quenched the two films, and PET-MAD relaxed them, and then, with every mass set to 25 u, melted the middle of the stack at 5000 K, held it at 3200 K for 4.5 ps, cooled it to 1400 K in 9 ps and then to 100 K, and relaxed it. r²SCAN in our DFT code at 500 eV (PAW, Γ point, dipole correction) then relaxed it for up to 12 steps, towards 0.12 eV/Å. Atoms tagged 0 stayed where the potentials put them, and those tagged 2 moved as one body. The undoped stacks' and crystalline oxides' values were calculated beforehand in our DFT code, with the same PAW files. A threshold shift is the vacuum step of a blank, which is the same stack with a layer of HfO₂, less this stack's. The learned potential is poor for open 4f shells, so it melted Y in place of Dy, and only the DFT relaxation tells the two apart. There Dy is trivalent, with its 4f electrons held in the core, so their levels are left out of the gap.", "check_against_measurements": "This method missed its check: for six elements, differences between mean shifts were 0.32 V off, where 0.25 was allowed and predicting no change gives 0.44. That supports a large change's direction, and not its size. The other quantities are unchecked. Measured with Dy alone, in other stacks: about −0.25 V from a 1 nm cap, of which an unknown share reached the interface (Van Elshocht et al., Journal of Vacuum Science and Technology B 27, 209, 2009). Measured with Sc alone, in other stacks: −0.05 V for a whole film of its oxide, with fixed charge taken out (Adachi et al., ECS Transactions 11(4), 157, 2007).", "limits": "There is no silicon channel, gate metal or fixed charge, and the layer was put at the interface by hand. The potentials have no explicit long-range electrostatics. PET-MAD's energies favour large dipoles more than r²SCAN's do, so it probably exaggerates differences between layers. The slab's free faces can set its gap. The melt's height is fixed by an assumed volume for each oxide, which the added thickness mostly repeats.", "note": "This is one small glass. Its step scatters from glass to glass by 0.6 to 1.2 V, depending on the layer, so only the mean of many is a prediction. A state's shares are as our DFT code divides it among the atoms, and another division would give other shares.", "caution": "Some of these results are doubtful; see the notes after them.", "zero_of_the_shifts": "The blank only adds HfO₂ to HfO₂, which should shift nothing, yet its vacuum step lies 0.26 ± 0.05 V from that of the stack with no layer, for an unknown cause. So the zero of these shifts is unsure by about that much, and those from the blank were mostly more negative than the measured ones.", "threshold_shift_of_all_cells_V": {"mean": -0.432, "standard_error": 0.078, "cells": 127, "mean_from_the_stack_with_no_layer": -0.169}, "r2SCAN": {"vacuum_step_hafnia_less_silica_eV": -0.603, "slab_gap_eV": 3.924, "highest_filled_state_shares": {"O": 0.95, "Si": 0.0, "Hf": 0.05, "Dy": 0.0, "Sc": 0.0}, "lowest_empty_state_shares": {"O": 0.45, "Si": 0.03, "Hf": 0.17, "Dy": 0.1, "Sc": 0.25}, "threshold_shift_V": -0.786, "largest_force_left_eV_per_angstrom": 0.095, "dopants": {"Dy": {"effective_coordination_number": 4.93, "oxygen_bond_angstrom": 2.251, "share_of_its_oxygens_on_Si": 0.67, "share_of_its_oxygens_on_Hf": 0.38}, "Sc": {"effective_coordination_number": 4.37, "oxygen_bond_angstrom": 2.067, "share_of_its_oxygens_on_Si": 0.36, "share_of_its_oxygens_on_Hf": 0.82}}, "Si_O_Si_bridges": 39, "oxygens_on_one_Si": 18, "O_O_bonds": 0}, "structure_from_the_learned_potentials": {"cell_angstrom": [10.5, 10.5, 29.0], "elements": "O O O Si O O Si Si O O O O O O Si O O Si Si O O O Si O O Si Si Si Si O O O Si Si O O O O O O O O O Si O Si O O O O O O Si Si Si O Si O Si O Si O O Si O Si Si O O O O O O O Hf O O O Hf O O O Hf O O O O Hf Hf Hf O Hf Hf Hf O Hf Hf O Hf O Hf Hf O O O Hf Hf O O O O O Hf O O O Hf O O O Hf Hf O Hf O Hf Hf O O O O O O O O O Hf O O O O O O O O Dy Dy O O Dy Sc O O Dy O O O O Dy O Sc O Dy O", "tags": "00101011101100111000011000001111010101111000110011001100011111110000110021212221121112122211212111211121221221111212221222212111111222112222121211111111111111111111", "positions_angstrom": [[1.993, 1.491, 8.828], [4.124, 2.274, 7.432], [3.204, 7.135, 11.063], [9.264, 4.665, 5.907], [9.056, 8.72, 9.92], [5.684, 2.677, 5.4], [4.68, 10.154, 9.447], [2.75, 3.33, 11.36], [7.939, 0.442, 10.342], [8.797, 4.752, 7.462], [6.015, 0.628, 12.194], [0.595, 5.828, 9.722], [2.145, 7.383, 7.892], [10.11, 0.345, 8.584], [6.514, 4.685, 10.757], [2.094, 7.478, 14.508], [3.299, 3.458, 9.819], [0.971, 0.713, 7.821], [4.201, 2.12, 5.826], [4.209, 0.537, 5.464], [8.827, 8.846, 5.917], [1.24, 2.839, 11.577], [8.766, 10.136, 9.148], [0.707, 1.694, 6.538], [6.186, 9.282, 5.896], [2.077, 8.446, 6.659], [9.853, 7.606, 6.227], [4.667, 9.713, 6.284], [5.215, 1.871, 11.321], [5.23, 5.637, 10.958], [6.117, 3.174, 11.32], [6.631, 4.646, 9.13], [0.854, 7.152, 8.856], [3.169, 2.843, 16.218], [7.365, 2.613, 7.531], [3.762, 2.14, 12.042], [4.688, 10.034, 7.873], [3.29, 9.669, 10.071], [10.085, 9.874, 12.067], [1.107, 8.331, 10.034], [6.812, 2.366, 17.625], [10.065, 7.369, 7.853], [2.804, 2.816, 5.253], [7.881, 3.848, 8.449], [4.972, 1.2, 9.877], [7.907, 2.034, 16.496], [1.689, 9.894, 7.264], [1.978, 3.761, 7.53], [9.682, 7.199, 12.303], [7.645, 8.846, 12.006], [3.549, 8.567, 5.984], [7.71, 10.076, 7.92], [4.004, 6.022, 11.908], [9.29, 8.589, 11.563], [2.926, 2.761, 8.399], [8.186, 3.61, 5.234], [1.425, 3.113, 6.144], [5.832, 9.31, 10.232], [2.628, 8.919, 13.995], [1.635, 2.333, 15.88], [6.898, 10.044, 11.203], [9.205, 1.154, 20.049], [8.186, 3.384, 15.585], [2.47, 8.529, 10.861], [9.304, 6.249, 5.491], [7.235, 2.443, 5.909], [7.643, 9.903, 6.31], [7.726, 0.898, 5.618], [8.817, 3.544, 9.747], [3.024, 4.734, 12.118], [0.268, 4.088, 5.574], [0.856, 7.983, 5.675], [8.245, 4.909, 23.713], [9.429, 8.402, 20.043], [1.701, 3.156, 23.337], [0.787, 3.308, 18.448], [8.243, 1.41, 23.709], [0.229, 10.158, 21.952], [9.616, 8.407, 22.238], [4.231, 1.527, 19.986], [4.084, 7.061, 17.821], [0.227, 3.159, 21.95], [2.707, 10.207, 19.645], [4.374, 1.692, 15.945], [9.429, 5.117, 19.993], [2.952, 10.164, 21.754], [4.105, 8.454, 20.11], [1.701, 10.158, 23.34], [1.702, 6.656, 23.333], [6.952, 6.657, 23.341], [9.527, 1.762, 16.886], [0.152, 5.242, 18.365], [4.368, 8.409, 22.236], [0.095, 8.48, 18.242], [2.996, 8.409, 23.706], [7.982, 9.949, 19.702], [5.341, 8.58, 18.427], [3.466, 2.906, 17.873], [6.948, 3.157, 23.338], [1.828, 10.264, 14.455], [0.046, 1.505, 18.702], [8.039, 6.562, 19.61], [0.553, 1.408, 23.766], [6.319, 10.486, 18.75], [2.996, 4.907, 23.704], [9.615, 1.408, 22.238], [10.242, 3.347, 15.125], [5.804, 8.411, 23.766], [5.477, 3.156, 21.948], [6.806, 8.212, 19.808], [10.241, 8.893, 15.962], [7.67, 5.326, 11.698], [2.638, 3.386, 19.712], [2.954, 6.659, 21.75], [3.959, 10.161, 18.008], [5.48, 6.659, 21.951], [4.363, 1.407, 22.238], [0.554, 4.91, 23.763], [10.255, 1.467, 14.26], [8.203, 10.158, 21.755], [6.951, 10.158, 23.338], [9.613, 4.908, 22.238], [8.246, 8.408, 23.711], [5.056, 1.458, 18.123], [0.555, 8.405, 23.764], [2.902, 6.718, 19.513], [8.105, 8.982, 16.008], [8.47, 7.048, 15.113], [1.61, 8.541, 19.669], [1.052, 10.403, 17.891], [6.705, 8.095, 17.039], [8.202, 6.658, 21.755], [0.23, 6.657, 21.944], [5.803, 4.907, 23.763], [6.971, 5.532, 18.365], [8.894, 9.77, 17.921], [4.366, 4.907, 22.234], [5.802, 1.407, 23.764], [2.949, 3.153, 21.751], [2.994, 1.409, 23.714], [1.606, 5.157, 19.8], [8.199, 3.161, 21.754], [1.655, 1.427, 19.942], [5.482, 10.159, 21.945], [4.141, 9.102, 14.473], [5.551, 0.198, 14.527], [6.893, 6.935, 13.479], [4.606, 6.571, 13.29], [10.36, 5.007, 16.291], [9.886, 4.795, 11.166], [0.535, 0.327, 15.814], [3.356, 4.317, 15.623], [7.422, 0.634, 15.762], [0.014, 6.644, 14.537], [2.315, 9.19, 12.357], [10.318, 4.591, 13.598], [6.853, 9.013, 14.434], [9.235, 6.852, 17.94], [0.96, 0.808, 12.602], [6.129, 5.853, 15.288], [7.593, 5.681, 16.538], [1.348, 6.826, 17.925], [4.046, 6.32, 15.555], [4.017, 4.924, 20.067]]}, "structure_after_r2SCAN": {"cell_angstrom": [10.5, 10.5, 29.0], "elements": "O O O Si O O Si Si O O O O O O Si O O Si Si O O O Si O O Si Si Si Si O O O Si Si O O O O O O O O O Si O Si O O O O O O Si Si Si O Si O Si O Si O O Si O Si Si O O O O O O O Hf O O O Hf O O O Hf O O O O Hf Hf Hf O Hf Hf Hf O Hf Hf O Hf O Hf Hf O O O Hf Hf O O O O O Hf O O O Hf O O O Hf Hf O Hf O Hf Hf O O O O O O O O O Hf O O O O O O O O Dy Dy O O Dy Sc O O Dy O O O O Dy O Sc O Dy O", "tags": "00101011101100111000011000001111010101111000110011001100011111110000110021212221121112122211212111211121221221111212221222212111111222112222121211111111111111111111", "positions_angstrom": [[1.993, 1.491, 8.828], [4.124, 2.274, 7.432], [3.177, 7.206, 10.732], [9.264, 4.665, 5.907], [8.988, 8.718, 9.823], [5.684, 2.677, 5.4], [4.652, 10.215, 9.436], [2.742, 3.445, 11.293], [7.919, 0.506, 10.297], [8.797, 4.752, 7.462], [5.979, 0.76, 12.107], [0.652, 5.826, 9.702], [2.145, 7.383, 7.892], [10.11, 0.345, 8.584], [6.527, 4.777, 10.705], [1.765, 7.621, 14.375], [3.336, 3.512, 9.771], [0.971, 0.713, 7.821], [4.201, 2.12, 5.826], [4.209, 0.537, 5.464], [8.827, 8.846, 5.917], [1.217, 3.008, 11.464], [8.75, 10.169, 9.134], [0.707, 1.694, 6.538], [6.186, 9.282, 5.896], [2.077, 8.446, 6.659], [9.853, 7.606, 6.227], [4.667, 9.713, 6.284], [5.181, 1.977, 11.239], [5.332, 5.832, 11.057], [6.052, 3.297, 11.257], [6.626, 4.703, 9.083], [0.854, 7.152, 8.856], [2.795, 3.17, 15.827], [7.365, 2.613, 7.531], [3.73, 2.236, 11.987], [4.688, 10.034, 7.873], [3.222, 9.781, 9.995], [10.094, 9.944, 11.855], [1.034, 8.392, 9.969], [6.422, 2.622, 17.152], [10.065, 7.369, 7.853], [2.804, 2.816, 5.253], [7.881, 3.848, 8.449], [4.935, 1.278, 9.811], [7.499, 2.204, 16.037], [1.689, 9.894, 7.264], [1.978, 3.761, 7.53], [9.717, 7.268, 12.161], [7.684, 8.934, 11.937], [3.549, 8.567, 5.984], [7.71, 10.076, 7.92], [3.917, 6.201, 11.741], [9.291, 8.638, 11.441], [2.926, 2.761, 8.399], [8.186, 3.61, 5.234], [1.425, 3.113, 6.144], [5.775, 9.386, 10.278], [2.357, 9.039, 13.914], [1.269, 2.628, 15.499], [6.885, 10.138, 11.196], [8.706, 1.465, 19.59], [7.803, 3.504, 15.077], [2.419, 8.613, 10.752], [9.304, 6.249, 5.491], [7.235, 2.443, 5.909], [7.643, 9.903, 6.31], [7.726, 0.898, 5.618], [8.785, 3.522, 9.743], [3.038, 4.864, 11.991], [0.268, 4.088, 5.574], [0.856, 7.983, 5.675], [7.738, 5.242, 23.28], [8.936, 8.717, 19.631], [1.193, 3.489, 22.904], [0.332, 3.614, 18.024], [7.735, 1.743, 23.276], [-0.278, 10.49, 21.519], [9.108, 8.74, 21.806], [3.747, 1.861, 19.574], [3.608, 7.358, 17.481], [-0.28, 3.492, 21.517], [2.22, 10.523, 19.221], [3.979, 2.005, 15.574], [8.917, 5.432, 19.595], [2.445, 10.497, 21.321], [3.6, 8.808, 19.687], [1.194, 10.49, 22.907], [1.194, 6.989, 22.9], [6.445, 6.99, 22.908], [9.118, 1.961, 16.466], [-0.347, 5.529, 18.022], [3.86, 8.742, 21.803], [-0.392, 8.753, 17.86], [2.488, 8.742, 23.273], [7.503, 10.246, 19.269], [4.82, 8.94, 18.002], [3.034, 3.238, 17.478], [6.441, 3.49, 22.905], [1.551, 10.428, 14.242], [-0.397, 1.819, 18.318], [7.496, 6.835, 19.145], [0.045, 1.741, 23.333], [5.839, 10.818, 18.353], [2.488, 5.24, 23.271], [9.108, 1.74, 21.805], [9.928, 3.483, 14.816], [5.297, 8.744, 23.333], [4.97, 3.489, 21.515], [6.314, 8.505, 19.319], [9.843, 9.094, 15.592], [7.71, 5.398, 11.6], [2.172, 3.704, 19.296], [2.447, 6.992, 21.317], [3.47, 10.53, 17.586], [4.972, 6.992, 21.518], [3.855, 1.74, 21.805], [0.047, 5.243, 23.33], [9.957, 1.638, 13.875], [7.696, 10.491, 21.322], [6.443, 10.49, 22.905], [9.106, 5.241, 21.806], [7.738, 8.74, 23.278], [4.615, 1.795, 17.729], [0.047, 8.738, 23.331], [2.4, 7.031, 19.114], [7.642, 9.091, 15.611], [8.097, 7.211, 14.776], [1.125, 8.839, 19.259], [0.575, 10.688, 17.525], [6.07, 8.441, 16.553], [7.695, 6.99, 21.322], [-0.278, 6.99, 21.511], [5.296, 5.24, 23.33], [6.562, 5.723, 17.861], [8.38, 9.984, 17.476], [3.859, 5.24, 21.801], [5.294, 1.74, 23.331], [2.441, 3.486, 21.318], [2.487, 1.742, 23.281], [1.115, 5.458, 19.425], [7.692, 3.494, 21.321], [1.173, 1.743, 19.554], [4.974, 10.491, 21.512], [3.789, 9.198, 14.601], [5.125, 0.34, 14.288], [6.597, 7.039, 13.133], [4.308, 6.975, 13.076], [9.685, 5.164, 16.002], [9.886, 4.843, 11.112], [0.103, 0.474, 15.475], [2.987, 4.645, 15.251], [7.027, 0.793, 15.344], [-0.288, 6.814, 14.363], [2.306, 9.242, 12.255], [10.211, 4.755, 13.383], [6.422, 9.153, 14.024], [8.735, 7.157, 17.535], [0.843, 0.972, 12.388], [5.861, 5.893, 14.876], [7.348, 5.597, 16.078], [0.841, 7.095, 17.505], [3.862, 6.619, 15.319], [3.534, 5.248, 19.634]]}, "notes_on_the_results": {"known_limit": "Where our DFT code holds a lanthanide's 4f shell in the core, it uses pslibrary's PAW files with an added f projector. That projector was set by agreement with VASP, so a repeat in VASP isn't wholly independent. "}, "run_times": ["melt and quench of 2 cells with the learned potential PET-MAD, 64 runs (164 atoms): 2,870 to 5,125 s each on 4 vCPUs (AMD EPYC).", "r²SCAN relaxation in our DFT code, 128 runs (164 atoms): 122 to 1,159 s each on 16 vCPUs (AMD EPYC, Intel Xeon).", "HSE06 single point in our DFT code, 4 runs (164 atoms): 461 to 818 s each on 16 vCPUs (AMD EPYC, Intel Xeon)."]}